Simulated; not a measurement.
{"formula": "Sr2MgS3", "space_group": "Pnma", "property": "a calculation that gave no result", "of": {"calculation": "a search for hops corrected by DFT", "settings": {"ion": "S", "by": "vacancy", "directions": 1}}, "method": {"name": "a search for hops corrected by DFT, for the crystal as relaxed in r²SCAN", "program": "UPET 0.3.1, and the DFT code"}, "notes": ["The remaining notes are on the crystal's structure and ground state.", "The gap in r²SCAN is typically 20 to 30% too narrow, by our tests."], "structure": {"cell": {"a": 8.663, "b": 4.122, "c": 16.564}, "sites": [["Sr", "4c", 0.0934, 0.25, 0.2178], ["Sr", "4c", 0.2161, 0.25, 0.9516], ["Mg", "4c", 0.1081, 0.25, 0.6247], ["S", "4c", 0.0357, 0.25, 0.4031], ["S", "4c", 0.1648, 0.25, 0.7695], ["S", "4c", 0.3679, 0.25, 0.5723]], "relaxed_in": "r²SCAN", "starting_structure": "a calculated one from the Open Quantum Materials Database"}, "ground_state": {"method": "r²SCAN", "program": "dft", "energy_above_hull_meV_per_atom": 58, "magnetic_order": "none"}, "notes_on_the_results": {"notes": ["No barrier is given for S by vacancies, since one candidate hop's saddle wasn't reached or wasn't sought, and the learned potential's rough energy halfway along it, 1.26 eV in this supercell, leaves open that this hop gives a lower path, once 0.27 eV is allowed for that energy's error. The search ran in the learned potential PET-MAD, in a supercell of 96 atoms that repeats every 12.0 Å, with the crystal's lattice held. The vacancy is made by removing S²⁻, against a uniform background charge. As the potential relaxes it in this supercell, without DFT, the vacancy is lowest at S2 (1 atom of Mg has moved 1.0 Å). It is 0.59 eV higher at S3 and 0.63 eV higher at S1. In r²SCAN, S2 is the lowest, and S3 is 0.67 eV higher. Energies are counted from the vacancy's lowest form, and the potential's values, in the same supercell, are in brackets. Those values and all of the potential's other figures below come from structures that the potential relaxed and DFT didn't. The vacancy's hop calculated in r²SCAN is one from S3 to S3, of 4.12 Å along b, with its saddle at 1.56 eV (1.47). For the lowest vacancy, DFT's energy is that of a structure which the potential relaxed and DFT didn't. The potential's own energies, on structures that it relaxed and DFT didn't, give 1.47 eV in this supercell. Taken as they stand, DFT's give a path along b at 1.56 eV. That figure is at best an upper limit, and doesn't count as a value. In the supercell the potential has 1.47 eV for the saddle that limits its own easiest path, and on the same structures, with no atom moved, a second potential, PET-OMat, has 1.45 eV."]}, "run_times": {"this_calculation": ["The learned potential PET-MAD, relaxations and nudged elastic bands for a vacancy's hops, then single points of the smaller cell in PET-OMat (95 atoms, at least 8 paths, minima and saddles relaxed again with 287 atoms): 4.8 min on 16 vCPUs (Intel Xeon).", "The learned potential PET-MAD, finite-difference Hessian to precondition DFT's steps, 3 runs (95 atoms): 66 to 81 s each on 4 vCPUs (Intel Xeon), summing to 3.6 min.", "r²SCAN single point, 6 runs (95 atoms, 1 k-point, charged cell): 14 to 21 s each on 16 vCPUs (AMD EPYC), summing to 99 s.", "Together these used 2.0 vCPU-hours."]}}